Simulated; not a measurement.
{"formula": "Cu2HgI5", "space_group": "P1", "property": "electric field gradients and quadrupole couplings", "method": {"name": "r²SCAN+U+rVV10 (U = 3 eV on Cu)", "program": "dft", "known_error": "These runs use the DFT code's usual PAW data, as the ground state did."}, "notes": ["The gradients are for atoms at rest. Vzz is the tensor's principal value of largest size. A coupling is the size of eQVzz/h, for the isotope's tabulated quadrupole moment Q (Stone, IAEA, INDC(NDS)-0833, 2021). A site's number counts its element's sites in the structure's order.", "Spin–orbit coupling is left out, which can move the gradients at and beside Hg and I. In our tests it moved some heavy elements' by next to nothing, and Bi's in Bi₂Se₃ by over half.", "We haven't compared a gradient at Hg with measurement, so the known error doesn't cover it.", "The gradients are those of the magnetic state, whose order, uneven filling of the orbitals or slight distortion can give a site a gradient or an asymmetry that the structure's symmetry forbids. Where it makes a site's atoms differ, the largest is given. An NQR line leaves out the hyperfine field of that order, which would split it.", "The remaining notes are on the crystal's structure and ground state.", "r²SCAN+U+rVV10 can choose the wrong magnetic order, or give one to a crystal that really has none."], "caution": "Some of these results are doubtful; see the notes after them.", "values": {"sites": {"Cu1": {"Vzz_1e21_V_per_m2": 3.17, "asymmetry": 0.39, "isotope": "63Cu", "quadrupole_coupling_size_MHz": 16.9, "highest_NQR_line_MHz": 8.65}, "Cu2": {"Vzz_1e21_V_per_m2": 3.35, "asymmetry": 0.68, "isotope": "63Cu", "quadrupole_coupling_size_MHz": 17.8, "highest_NQR_line_MHz": 9.56}, "Hg": {"Vzz_1e21_V_per_m2": -27.6, "asymmetry": 0.94, "Vzz_axis": "at 22° to its shortest bond (to I)", "isotope": "201Hg", "quadrupole_coupling_size_MHz": 258, "highest_NQR_line_MHz": 147}, "I1": {"Vzz_1e21_V_per_m2": 55.4, "asymmetry": 0.58, "isotope": "127I", "quadrupole_coupling_size_MHz": 921, "highest_NQR_line_MHz": 261}, "I2": {"Vzz_1e21_V_per_m2": -44.8, "asymmetry": 0.67, "isotope": "127I", "quadrupole_coupling_size_MHz": 745, "highest_NQR_line_MHz": 208}, "I3": {"Vzz_1e21_V_per_m2": -33.4, "asymmetry": 0.71, "isotope": "127I", "quadrupole_coupling_size_MHz": 555, "highest_NQR_line_MHz": 154}, "I4": {"Vzz_1e21_V_per_m2": -53.3, "asymmetry": 0.96, "isotope": "127I", "quadrupole_coupling_size_MHz": 887, "highest_NQR_line_MHz": 236}, "I5": {"Vzz_1e21_V_per_m2": -18.4, "asymmetry": 0.99, "isotope": "127I", "quadrupole_coupling_size_MHz": 306, "highest_NQR_line_MHz": 81.0}}}, "structure": {"cell": {"a": 6.9, "b": 6.225, "c": 7.874, "alpha": 115.12, "beta": 84.65, "gamma": 116.08}, "sites": [["Cu", "1a", 0, 0, 0], ["Cu", "1a", 0.3495, 0.7654, 0.8374], ["Hg", "1a", 0.3731, 0.8139, 0.2944], ["I", "1a", 0.0772, 0.9995, 0.3163], ["I", "1a", -0.0423, 0.5852, 0.708], ["I", "1a", 0.3142, 0.3772, 0.9248], ["I", "1a", 0.5722, 0.7726, 0.5508], ["I", "1a", 0.6834, 1.1386, 0.091]], "relaxed_in": "r²SCAN+U+rVV10 (U = 3 eV on Cu)", "starting_structure": "a calculated one from the Alexandria database"}, "ground_state": {"method": "r²SCAN+U+rVV10", "program": "dft", "energy_above_hull_meV_per_atom": 85, "magnetic_order": "antiferromagnetic"}, "notes_on_the_results": {"notes": ["At Cu1, Cu2, I1, I2, I3, I4 and I5, a coarser mesh of k-points may change the gradient by up to a quarter, or by 0.04 × 10²¹ V/m² where it is small.", "Where the asymmetry is near 1, Vzz's sign and axis say little.", "The remaining notes are on the crystal's structure and ground state.", "The crystal's relaxation moved far from the starting structure.", "The crystal comes out as a metal with its U, which suits insulators: a U favours moments, and an order of charges or orbitals that would open a gap can be missed.", "Spin–orbit coupling takes the ground state's density of states at the Fermi level from 0.26 to 0.48 per eV per atom."]}, "run_times": {"this_property": ["r²SCAN+U+rVV10 single point with electric field gradients (16 atoms, 350 k-points, spin-polarised): 7.0 min on 16 vCPUs (Intel Xeon).", "r²SCAN+U+rVV10 single point with electric field gradients on a coarser k-mesh as a check (16 atoms, 160 k-points, spin-polarised): 1.9 min on 16 vCPUs (Intel Xeon).", "Together these used 2.4 vCPU-hours."]}}